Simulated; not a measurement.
{"material": "amorphous SiO₂/largely crystalline HfO₂ with an oxide layer of 75% Zr and 25% B", "family": "dipole layers between amorphous silica and largely crystalline hafnia", "design": {"dopant": "B", "codopant": "Zr", "share": 75}, "added_cations_1e14_per_cm2": {"B": 1.81, "Zr": 5.44}, "method": "Learned potentials made this structure. NEP89 quenched the two films, and PET-MAD relaxed them, and then, with every mass set to 25 u, melted the middle of the stack at 5000 K, held it at 3200 K for 4.5 ps, cooled it to 1400 K in 9 ps and then to 100 K, and relaxed it. r²SCAN at 500 eV (PAW, Γ point, dipole correction) then relaxed it for up to 12 steps, towards 0.12 eV/Å. Atoms tagged 0 stayed where the potentials put them, and those tagged 2 moved as one body. The undoped stacks' and crystalline oxides' values were calculated beforehand in the DFT code, with the same PAW files. A threshold shift is the vacuum step of a blank, which is the same stack with a layer of HfO₂, less this stack's.", "check_against_measurements": "This method missed its check: for six elements, differences between mean shifts were 0.32 V off, where 0.25 was allowed and predicting no change gives 0.44. That supports a large change's direction, and not its size. The other quantities are unchecked. No measured shift was compared for B. No measured shift was compared for Zr.", "limits": "There is no silicon channel, gate metal or fixed charge, and the layer was put at the interface by hand. The potentials have no explicit long-range electrostatics. PET-MAD's energies favour large dipoles more than r²SCAN's do, so it probably exaggerates differences between layers. The slab's free faces can set its gap. The melt's height is fixed by an assumed volume for each oxide, which the added thickness mostly repeats.", "note": "This is one small glass. Its step scatters from glass to glass by 0.6 to 1.2 V, depending on the layer, so only the mean of many is a prediction. A state's shares are as the DFT code divides it among the atoms, and another division would give other shares.", "zero_of_the_shifts": "The blank only adds HfO₂ to HfO₂, which should shift nothing, yet its vacuum step lies 0.26 ± 0.05 V from that of the stack with no layer, for an unknown cause. So the zero of these shifts is unsure by about that much, and those from the blank were mostly more negative than the measured ones. This layer's mean shift is negative from the blank and positive from the stack with no layer, so the calculation doesn't show which way it moves a threshold.", "threshold_shift_of_all_cells_V": {"mean": -0.106, "standard_error": 0.074, "cells": 128, "mean_from_the_stack_with_no_layer": 0.158}, "r2SCAN": {"vacuum_step_hafnia_less_silica_eV": -1.753, "slab_gap_eV": 4.279, "highest_filled_state_shares": {"O": 0.95, "Si": 0.02, "Hf": 0.02, "Zr": 0.02, "B": 0.0}, "lowest_empty_state_shares": {"O": 0.4, "Si": 0.0, "Hf": 0.6, "Zr": 0.0, "B": 0.0}, "threshold_shift_V": 0.837, "largest_force_left_eV_per_angstrom": 0.111, "dopants": {"B": {"effective_coordination_number": 2.99, "oxygen_bond_angstrom": 1.373, "share_of_its_oxygens_on_Si": 0.17, "share_of_its_oxygens_on_Hf": 0.5}, "Zr": {"effective_coordination_number": 4.8, "oxygen_bond_angstrom": 2.055, "share_of_its_oxygens_on_Si": 0.3, "share_of_its_oxygens_on_Hf": 0.52}}, "Si_O_Si_bridges": 44, "oxygens_on_one_Si": 8, "O_O_bonds": 0}, "structure_from_the_learned_potentials": {"cell_angstrom": [10.5, 10.5, 30.0], "elements": "O O O O O O O O O O Si O O Si O Si O Si Si Si O O Si O Si Si O O O O O O O O O Si Si Si Si O O O O Si Si Si Si O O O O O O Si O Si Si Si O Si Si O O O Si O O O O O O O O O Hf O O Hf O O O O Hf Hf O Hf Hf O O O O O O O Hf Hf Hf O O O Hf O O O O Hf O O O O O Hf Hf O O O O Hf O O O Hf Hf O O Hf Hf O O O Hf O Hf O O Hf Hf O Hf O Hf O O O O Zr O O O O O O B O O B O Zr Zr O O O Zr Zr O O Zr", "tags": "11111101011001100110110011000111111010000000110010101101010001010100000021221212222211112112111112211221111222121222221121212211222221111121221111111111111111111111111", "positions_angstrom": [[2.004, 5.436, 12.001], [4.137, 5.492, 13.593], [10.242, 9.184, 11.803], [1.371, 0.215, 10.379], [10.046, 5.778, 11.432], [9.208, 3.058, 13.361], [4.453, 9.65, 7.196], [8.895, 8.85, 14.164], [8.537, 1.467, 6.748], [8.03, 7.166, 10.778], [3.57, 5.121, 12.136], [7.376, 3.233, 5.435], [0.946, 4.693, 7.437], [3.048, 2.497, 13.202], [3.511, 2.947, 14.719], [6.876, 3.673, 9.358], [5.668, 2.308, 6.96], [7.705, 2.73, 13.953], [0.512, 1.563, 9.889], [7.638, 4.477, 6.476], [7.661, 4.609, 10.442], [6.995, 2.109, 9.785], [7.037, 1.801, 6.22], [3.736, 7.984, 9.255], [10.338, 2.057, 12.763], [0.761, 9.171, 10.582], [4.227, 7.091, 6.849], [0.634, 2.072, 7.028], [2.06, 8.692, 7.33], [9.908, 10.343, 17.322], [3.579, 3.481, 12.039], [4.334, 5.864, 10.924], [9.698, 0.649, 13.236], [10.277, 2.206, 11.158], [0.552, 7.011, 13.468], [10.15, 5.696, 7.46], [7.067, 8.029, 11.766], [1.544, 3.213, 7.766], [5.978, 0.838, 9.607], [6.539, 0.26, 5.843], [0.088, 8.867, 9.162], [5.784, 6.479, 8.825], [7.687, 3.846, 7.974], [4.573, 2.698, 8.086], [5.598, 0.809, 12.681], [4.862, 7.093, 10.022], [0.469, 8.68, 7.58], [9.09, 5.178, 6.335], [5.668, 8.124, 10.958], [5.279, 3.87, 9.0], [5.885, 10.137, 13.748], [10.352, 9.984, 6.804], [3.986, 1.135, 13.122], [9.122, 9.709, 12.816], [9.738, 0.863, 8.935], [0.884, 6.568, 11.947], [5.798, 6.813, 7.218], [8.796, 5.805, 10.395], [4.536, 1.378, 9.042], [9.944, 0.983, 7.334], [3.575, 8.362, 7.666], [8.438, 4.709, 18.261], [6.461, 5.6, 6.389], [6.581, 2.12, 12.895], [6.073, 9.755, 7.059], [5.622, 0.372, 11.122], [9.519, 5.755, 8.954], [6.605, 8.215, 6.907], [3.15, 3.108, 7.425], [6.627, 10.364, 8.475], [1.504, 2.949, 9.354], [10.481, 7.232, 7.063], [4.631, 1.447, 22.748], [5.069, 2.664, 19.434], [1.129, 8.168, 24.138], [1.126, 9.422, 22.554], [7.749, 7.03, 16.005], [6.377, 5.584, 23.037], [2.171, 5.018, 16.234], [1.131, 6.697, 22.75], [6.377, 4.209, 24.508], [8.125, 9.424, 22.555], [9.878, 5.586, 23.037], [4.63, 2.917, 24.139], [4.658, 7.122, 15.741], [1.043, 4.24, 20.499], [9.569, 1.512, 18.575], [9.828, 5.321, 20.951], [8.128, 6.7, 22.747], [10.324, 2.824, 19.954], [7.875, 2.336, 19.828], [1.131, 4.171, 22.558], [7.917, 10.324, 18.812], [6.376, 0.182, 20.877], [0.46, 4.498, 17.031], [1.265, 9.563, 20.397], [3.211, 1.504, 19.173], [2.88, 1.769, 24.565], [2.878, 4.21, 24.516], [4.675, 0.038, 18.877], [8.221, 4.264, 20.223], [9.874, 1.771, 24.565], [2.88, 7.021, 24.565], [6.231, 8.094, 20.426], [7.295, 4.091, 14.686], [2.579, 6.789, 19.011], [1.096, 5.355, 18.767], [6.378, 9.461, 24.513], [8.129, 1.452, 22.739], [4.628, 6.699, 22.746], [2.928, 0.237, 20.928], [9.876, 0.334, 23.038], [4.508, 4.438, 20.267], [6.377, 7.018, 24.564], [9.878, 7.02, 24.563], [4.634, 9.424, 22.552], [4.625, 4.172, 22.556], [2.878, 0.335, 23.037], [7.083, 9.47, 16.395], [1.462, 0.379, 18.805], [1.127, 1.447, 22.754], [4.743, 9.303, 20.503], [4.63, 8.168, 24.137], [9.888, 10.28, 20.766], [2.879, 9.462, 24.506], [8.128, 2.918, 24.134], [6.411, 1.271, 18.854], [6.414, 5.015, 20.774], [8.128, 4.176, 22.552], [6.383, 1.768, 24.562], [8.127, 8.169, 24.138], [9.877, 4.212, 24.509], [6.381, 0.332, 23.037], [4.184, 5.679, 18.775], [2.728, 3.124, 20.207], [8.604, 8.769, 17.378], [7.947, 9.143, 20.448], [9.643, 5.203, 15.734], [1.128, 2.92, 24.142], [8.587, 7.854, 19.102], [2.879, 5.582, 23.042], [9.873, 9.462, 24.51], [5.592, 4.631, 16.634], [3.266, 1.983, 17.282], [5.829, 1.34, 16.631], [9.644, 7.067, 14.823], [0.092, 2.629, 17.278], [3.043, 8.206, 20.358], [2.764, 5.556, 20.907], [4.445, 9.389, 15.89], [6.828, 7.414, 13.239], [1.42, 2.243, 13.194], [7.147, 1.556, 16.288], [2.965, 8.02, 17.245], [2.129, 0.03, 15.775], [3.986, 8.174, 16.317], [0.981, 8.266, 18.924], [7.514, 5.036, 16.473], [1.222, 9.474, 17.132], [7.739, 1.542, 15.077], [10.39, 7.984, 16.394], [7.862, 1.968, 17.399], [6.252, 8.521, 14.914], [4.017, 4.977, 15.514], [7.772, 9.511, 11.924], [1.536, 7.784, 11.025], [3.87, 0.996, 15.744]]}, "structure_after_r2SCAN": {"cell_angstrom": [10.5, 10.5, 30.0], "elements": "O O O O O O O O O O Si O O Si O Si O Si Si Si O O Si O Si Si O O O O O O O O O Si Si Si Si O O O O Si Si Si Si O O O O O O Si O Si Si Si O Si Si O O O Si O O O O O O O O O Hf O O Hf O O O O Hf Hf O Hf Hf O O O O O O O Hf Hf Hf O O O Hf O O O O Hf O O O O O Hf Hf O O O O Hf O O O Hf Hf O O Hf Hf O O O Hf O Hf O O Hf Hf O Hf O Hf O O O O Zr O O O O O O B O O B O Zr Zr O O O Zr Zr O O Zr", "tags": "11111101011001100110110011000111111010000000110010101101010001010100000021221212222211112112111112211221111222121222221121212211222221111121221111111111111111111111111", "positions_angstrom": [[1.998, 5.495, 12.03], [4.152, 5.56, 13.566], [10.215, 9.244, 11.779], [1.372, 0.242, 10.37], [10.046, 5.819, 11.424], [9.163, 3.153, 13.283], [4.453, 9.65, 7.196], [8.845, 8.974, 14.115], [8.537, 1.467, 6.748], [8.018, 7.181, 10.786], [3.566, 5.175, 12.121], [7.376, 3.233, 5.435], [0.946, 4.693, 7.437], [3.009, 2.579, 13.158], [3.471, 3.068, 14.656], [6.876, 3.673, 9.358], [5.668, 2.308, 6.96], [7.662, 2.848, 13.892], [0.508, 1.579, 9.875], [7.638, 4.477, 6.476], [7.662, 4.62, 10.439], [6.998, 2.108, 9.782], [7.037, 1.801, 6.22], [3.736, 7.984, 9.255], [10.299, 2.143, 12.716], [0.752, 9.205, 10.577], [4.227, 7.091, 6.849], [0.634, 2.072, 7.028], [2.06, 8.692, 7.33], [9.818, 10.579, 17.319], [3.568, 3.54, 11.994], [4.33, 5.89, 10.905], [9.669, 0.734, 13.19], [10.246, 2.248, 11.112], [0.514, 7.098, 13.459], [10.15, 5.696, 7.46], [7.057, 8.084, 11.741], [1.544, 3.213, 7.766], [5.978, 0.838, 9.607], [6.539, 0.26, 5.843], [0.088, 8.867, 9.162], [5.784, 6.479, 8.825], [7.687, 3.846, 7.974], [4.573, 2.698, 8.086], [5.561, 0.895, 12.663], [4.869, 7.11, 10.012], [0.469, 8.68, 7.58], [9.09, 5.178, 6.335], [5.663, 8.163, 10.926], [5.279, 3.87, 9.0], [5.876, 10.245, 13.732], [10.352, 9.984, 6.804], [3.95, 1.214, 13.114], [9.084, 9.804, 12.755], [9.738, 0.863, 8.935], [0.871, 6.619, 11.952], [5.798, 6.813, 7.218], [8.791, 5.824, 10.393], [4.536, 1.378, 9.042], [9.944, 0.983, 7.334], [3.575, 8.362, 7.666], [8.376, 4.976, 18.214], [6.461, 5.6, 6.389], [6.526, 2.22, 12.861], [6.073, 9.755, 7.059], [5.592, 0.408, 11.124], [9.519, 5.755, 8.954], [6.605, 8.215, 6.907], [3.15, 3.108, 7.425], [6.627, 10.364, 8.475], [1.504, 2.949, 9.354], [10.481, 7.232, 7.063], [4.523, 1.848, 22.657], [4.966, 2.987, 19.346], [1.021, 8.57, 24.047], [1.018, 9.824, 22.464], [7.69, 7.18, 15.96], [6.27, 5.985, 22.946], [2.115, 5.146, 16.16], [1.023, 7.098, 22.659], [6.269, 4.61, 24.417], [8.017, 9.826, 22.464], [9.77, 5.987, 22.946], [4.522, 3.318, 24.048], [4.548, 7.256, 15.714], [0.925, 4.571, 20.417], [9.471, 1.742, 18.62], [9.729, 5.684, 20.866], [8.02, 7.101, 22.656], [10.191, 3.143, 19.975], [7.775, 2.635, 19.765], [1.024, 4.572, 22.467], [7.765, 10.585, 18.721], [6.257, 0.544, 20.797], [0.417, 4.678, 16.989], [1.181, 9.901, 20.305], [3.126, 1.84, 19.071], [2.772, 2.17, 24.474], [2.77, 4.611, 24.425], [4.573, 0.361, 18.787], [8.139, 4.57, 20.164], [9.766, 2.172, 24.474], [2.772, 7.422, 24.474], [6.12, 8.441, 20.386], [7.25, 4.215, 14.614], [2.469, 7.092, 18.964], [0.998, 5.654, 18.673], [6.27, 9.862, 24.422], [8.021, 1.853, 22.648], [4.521, 7.1, 22.655], [2.83, 0.606, 20.845], [9.768, 0.736, 22.947], [4.409, 4.762, 20.171], [6.269, 7.419, 24.473], [9.77, 7.421, 24.472], [4.526, 9.825, 22.462], [4.518, 4.573, 22.466], [2.77, 0.736, 22.946], [7.027, 9.636, 16.326], [1.421, 0.648, 18.702], [1.02, 1.848, 22.664], [4.636, 9.654, 20.423], [4.522, 8.57, 24.046], [9.791, 10.699, 20.602], [2.771, 9.863, 24.415], [8.02, 3.32, 24.043], [6.318, 1.589, 18.781], [6.316, 5.34, 20.673], [8.02, 4.578, 22.461], [6.275, 2.169, 24.471], [8.02, 8.57, 24.048], [9.769, 4.613, 24.418], [6.273, 0.733, 22.946], [4.068, 5.97, 18.671], [2.62, 3.479, 20.083], [8.539, 8.992, 17.34], [7.83, 9.463, 20.377], [9.602, 5.364, 15.691], [1.02, 3.321, 24.051], [8.532, 8.15, 19.105], [2.771, 5.983, 22.951], [9.765, 9.863, 24.419], [5.564, 4.777, 16.599], [3.219, 2.233, 17.171], [5.804, 1.538, 16.569], [9.607, 7.228, 14.8], [0.054, 2.833, 17.342], [2.953, 8.557, 20.274], [2.654, 5.918, 20.818], [4.396, 9.534, 15.852], [6.802, 7.518, 13.227], [1.384, 2.331, 13.146], [7.125, 1.756, 16.241], [2.844, 8.235, 17.169], [2.094, 0.226, 15.705], [3.89, 8.333, 16.263], [0.877, 8.561, 18.884], [7.478, 5.178, 16.404], [1.13, 9.73, 17.067], [7.73, 1.684, 15.038], [10.322, 8.222, 16.35], [7.815, 2.25, 17.339], [6.197, 8.622, 14.896], [3.971, 5.095, 15.488], [7.751, 9.576, 11.849], [1.533, 7.836, 11.047], [3.851, 1.151, 15.698]]}, "run_times": ["melt and quench of 2 cells with the learned potential PET-MAD, 64 runs (167 atoms): 2,121 to 6,222 s each on 4 vCPUs (AMD EPYC, Intel Xeon).", "r²SCAN relaxation, 128 runs (167 atoms): 126 to 1,137 s each on 16 vCPUs (AMD EPYC, Intel Xeon).", "HSE06 single point, 4 runs (167 atoms): 639 to 1,405 s each on 16 vCPUs (AMD EPYC, Intel Xeon)."]}